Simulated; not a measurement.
{"material": "amorphous Zr₇₇P₂₃", "nominal_atomic_percent": {"P": 23.0, "Zr": 77.0}, "how_its_cells_were_made": "The learned potential PET-MAD-S 1.6 cooled 6 melts of about 100 atoms (starting temperature 2500 to 2700 K) at 27 to 30 K/ps, with its pressure corrected to DFT's, to 45% of their starting temperature, and then to 300 K in a few ps. VASP, in r²SCAN at one k-point, without spin, then relaxed each glass's atoms and volume at 0 K. So fast a quench leaves more disorder than a real glass has, and the composition may really crystallise or unmix.", "cell": "Number 3 of 6. One cell's values scatter about the glass's.", "atoms_in_the_cell": {"P": 22, "Zr": 75}, "structure": {"method": "A learned potential's quench, relaxed in r²SCAN by VASP.", "cubic_cell_side_angstrom": 12.62, "positions_angstrom": {"P": [[9.05, 6.58, 11.17], [4.73, 9.5, 0.59], [9.35, 11.87, 11.71], [2.93, 0.83, 6.77], [5.53, 11.63, 8.66], [9.61, 5.5, 2.38], [6.01, 5.25, 1.86], [6.48, 12.48, 1.96], [6.62, 2.77, 12.05], [8.37, 0.86, 6.84], [0.49, 10.47, 2.77], [9.3, 10.02, 8.26], [5.11, 10.46, 4.97], [12.26, 0.36, 5.43], [8.91, 10.76, 4.16], [3.92, 5.41, 9.69], [11.86, 4.25, 5.04], [5.96, 2.46, 4.69], [3.35, 6.93, 4.28], [0.29, 3.71, 8.98], [10.2, 3.09, 0.07], [3.02, 1.65, 2.5]], "Zr": [[0.5, 1.56, 10.37], [1.25, 11.41, 11.25], [1.87, 9.31, 9.28], [3.0, 2.95, 8.72], [5.5, 8.06, 5.4], [10.36, 2.16, 5.56], [7.12, 6.22, 6.99], [11.11, 4.91, 7.52], [9.48, 5.64, 5.04], [0.15, 3.55, 0.63], [6.86, 7.85, 0.1], [0.58, 2.48, 3.47], [8.94, 10.57, 1.45], [4.32, 5.11, 7.12], [3.14, 0.11, 9.42], [4.88, 0.11, 4.08], [4.41, 7.35, 2.0], [1.73, 5.14, 5.33], [9.46, 7.28, 8.59], [2.13, 8.13, 6.33], [6.45, 6.54, 10.04], [1.17, 12.59, 1.38], [0.66, 2.49, 6.68], [9.09, 9.33, 10.88], [11.16, 4.63, 10.78], [3.67, 10.79, 6.97], [6.84, 11.09, 12.32], [5.51, 2.44, 1.88], [1.92, 12.52, 4.39], [6.79, 9.23, 8.66], [11.06, 12.33, 3.16], [5.57, 1.18, 7.19], [2.0, 9.56, 0.55], [6.39, 9.98, 2.86], [11.79, 9.05, 8.03], [8.71, 4.53, 9.26], [11.57, 10.25, 0.39], [9.06, 8.65, 5.86], [12.25, 5.49, 2.77], [3.58, 7.49, 11.43], [10.79, 9.01, 3.34], [7.95, 0.65, 4.08], [10.36, 2.98, 2.67], [11.12, 11.63, 9.81], [11.97, 7.86, 10.72], [1.12, 7.84, 3.13], [4.05, 12.07, 1.03], [1.77, 4.52, 11.13], [8.88, 1.84, 10.82], [7.11, 11.09, 6.31], [7.81, 3.84, 3.4], [2.93, 2.03, 12.29], [0.18, 10.15, 5.36], [4.47, 10.29, 10.66], [5.33, 5.1, 4.4], [8.01, 12.16, 9.2], [2.79, 4.55, 2.12], [10.32, 7.37, 0.71], [8.36, 1.28, 0.93], [4.81, 4.76, 12.16], [7.59, 3.36, 6.59], [6.05, 3.5, 9.48], [10.23, 11.66, 6.4], [3.17, 9.86, 3.49], [10.51, 1.91, 8.45], [3.38, 2.71, 4.95], [11.31, 0.76, 0.07], [5.56, 0.75, 10.89], [7.63, 7.1, 3.07], [1.4, 6.14, 8.56], [0.74, 12.07, 7.71], [0.97, 6.69, 0.34], [11.99, 7.16, 5.62], [8.14, 4.71, 0.25], [4.15, 7.84, 8.38]]}}, "density": {"method": "The volume that VASP's r²SCAN gave after the learned potential's quench.", "known_error": "Against 31 measured amorphous metals it was 3% high on average, and its root-mean-square error in a change was 9%.", "g_per_cm3": 6.21}, "resistivity": {"method": "Calculated by the Kubo–Greenwood formula, in r²SCAN without spin, by our plane-wave PAW DFT code, at 500 eV on a shifted 3×3×3 mesh. The formula's delta function is broadened to a half-width of 0.1 eV at 1/e of its height. The conductivity is averaged over the axes. The structure is VASP's relaxed one, with no thermal motion, so the temperature enters only by the Fermi function. Spin–orbit coupling, localisation beyond the cell, and a real sample's impurities, voids and surfaces are left out.", "known_error": "It narrowly missed our bar on 93 measured amorphous metals with under 40% of Mn, Fe and Co. It was about 10% low on average, and the root-mean-square error of the logarithm was 26% (32% among films), against 53% for one constant. By a split made afterwards, the 71 that are based on transition metals give 21% against 28%, with 83% of clearly different pairs in the right order, where our bar is 85%. All ten that measure over 300 µΩ cm came out at 0.4 to 0.7 of that. Only one of the 93 held nitrogen, and none was a boride or phosphide of an early transition metal.", "cautions": ["Some of these results are doubtful; see the notes after them."], "at_300_k_microohm_cm": 191.0, "at_other_broadenings_microohm_cm": {"0.05 eV": 197.0, "0.2 eV": 179.0, "0.4 eV": 176.0}, "notes_on_the_results": {"cautions": ["In this cell, the program found no broadening at which the conductivity is level at 300 K.", "Among the checked alloys that were calculated at 100 to 200 µΩ cm, one constant did as well as this method (22%), so a small difference from another such alloy may not be real."]}}, "density_of_states": {"method": "Our sums over the same levels, in r²SCAN without spin, by our plane-wave PAW DFT code, each broadened by exp(−x²/s²) with s = 0.15 eV, and counting both spins.", "known_error": "It wasn't checked against measurements. A measured Sommerfeld coefficient is larger than the bare one, by the electrons' coupling to vibrations and spins.", "at_the_fermi_level_per_ev_and_atom": 0.83}, "run_times": ["r²SCAN ground state and Kubo–Greenwood sums in our DFT code (97 atoms): 218 s on 16 vCPUs (AMD EPYC)."]}